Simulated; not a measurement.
{"formula": "SiC", "crystal": "3C-SiC", "space_group": "F-43m", "property": "how much a point defect lowers the lattice thermal conductivity", "of": {"defect": "Zr on C's site", "site": "4c (0.25, 0.25, 0.25)", "charge": 2, "unpaired_electrons": 0, "guest's_distance_from_that_site_in_r²SCAN_Å": 1.28, "masses_amu": {"Zr": 91.2, "C": 12.0}, "1e20_per_cm3_as_percent_of_the_atoms": 0.1}, "series": ["Defects on C's site in 3C-SiC, at a charge of +2, as scatterers of heat", "Zr on C's site in 3C-SiC, at each charge, as a scatterer of heat", "Zr on C's site in different crystals, at a charge of +2, as a scatterer of heat"], "method": {"programs": "VASP 6.6.1 for the forces, phono3py 4.13 for three-phonon scattering and the Boltzmann equation, FourPhonon 1.3 for four-phonon scattering, and our own scripts for the sum over the three lowest branches, isotope scattering (by Tamura's formula), relaxations, force constants and T-matrix", "steps": ["The defect's spin and starting structure were taken from a separate search of ours in VASP, among several structures. By that search's energies in r²SCAN, set against HSE06's band edges, this is its stable charge for Fermi levels from 0.63 to 1.44 eV above the valence-band top, in a gap of 2.23 eV.", "It was relaxed in r²SCAN in supercells of 64 and 216 sites, and from r²SCAN's structure in HSE06 and in PBEsol in 64, each at that method's own lattice constants, in a uniform background charge. Since one k-point can distort a defect in the small supercell, r²SCAN relaxed it there with 4 symmetric ones, and the force that one alone then leaves was taken out of the other two methods' relaxations. Its distances and stretching constants are given for the large supercell in r²SCAN, and for the small one in the other two.", "In each of those, force constants were calculated for the guest and its first neighbours, and for any far-moved or spin-bearing atoms and their neighbours, by moves of ±0.02 Å, with symmetry used for equivalent atoms. In r²SCAN's small supercell that was done for the nearest 20 atoms, out to about the second neighbours, and every method takes the outer ones' part from there. HSE06 and PBEsol take the change from the small supercell to the large one from r²SCAN. Further out, to about 8 Å, the change in the force constants comes from the defect's strain and the pure crystal's third-order constants.", "Each phonon's rate of scattering is the T-matrix's, which holds to all orders for one defect in an endless crystal (after Mingo and others, 2010). It's averaged over the defect's orientations, multiplied by the concentration, and added to the phonon's other rates. A rate that is given for a frequency is a weighted mean over the phonons within about 12% of it, each scaled to it as the fourth power (or within about 20% and as the square, for the pure crystal's). So near a sharp resonance it can be far from the rate at that very frequency. Mass and bonds interfere, so their separate parts don't add up to the whole. A resonance here is a frequency at which one scattering channel's phase shift rises through an odd multiple of π/2, where that channel scatters as strongly as it can. It may be sharp or very broad, and is counted only if the shift goes on by at least 0.1π before it falls back. The shifts are found with the crystal's spectrum smoothed over about 0.2% of its highest frequency, so a resonance that needs a sharper feature of that spectrum, such as a flat band's edge, isn't counted. In 200 tests on coarser grids of frequencies and wavevectors, 96% gave the same result within 3%. In the others the lowest resonance moved by up to 60%, or was found on only one grid.", "The pure crystal was relaxed in each method, at 0 K and with no thermal expansion. HSE06's was relaxed in r²SCAN with the hybrid's change in the forces and stress added, as found in a supercell of 64 atoms.", "Its harmonic force constants come from moving each atom by ±0.02 Å, in r²SCAN in a supercell of 216 atoms. HSE06's and PBEsol's are those, plus the method's own difference from r²SCAN in 64 atoms. Each supercell has one k-point, away from Γ, and a cutoff of 420 eV. The dipoles' long-range part has VASP's Born charges in PBEsol, and the electronic permittivity in r²SCAN from our DFT code. It's multiplied by 1.02 in HSE06 and 0.92 in PBEsol, as fitted to their distant force constants.", "Its third- and fourth-order constants were fitted to the forces in small, randomly shaken supercells, in r²SCAN and in PBEsol. HSE06 has no fit of its own. It takes r²SCAN's, with the third order multiplied by 1.02, the ratio of the two methods' cubic forces in one shaken supercell.", "The conductivity is the lattice's alone, with three-phonon, four-phonon and natural isotope scattering, and is a mean over directions unless one is named. Relaxation times were summed over a mesh of 29,791 wavevectors, except in the three lowest branches, which our own script summed over 6,000 distinct ones that crowd towards Γ. There the three- and four-phonon rates are interpolated, with the three-phonon ones near Γ calculated on meshes two and four times as fine. For longer waves than were calculated, both are taken to fall as the square of the frequency. What the full solution of the Boltzmann equation adds to the relaxation times' result was taken from a mesh of 9,261 wavevectors, and the tunnelling between branches was added."], "known_error": "This method missed our pass mark against measurements at 300 K. For 11 impurities that give few free carriers, r²SCAN's added thermal resistivity is typically off by a factor of 1.6, either way, where the mark was 1.5. The worst three are off by 2.5 to 3, and the conductivity itself typically by 22%. Of 21 pairs of their samples that differ clearly, 15 are in the right order. A twelfth impurity gave no result. It's much worse for dopants that give free carriers. For five in Si, 3C-SiC and GaN, the measured added resistivity is typically four times r²SCAN's, and can be far more, probably because the carriers' own scattering is left out. So these values aren't those of a crystal with that many free carriers. The change in the force constants is cut off beyond the nearest atoms, in every method alike. Against r²SCAN's own forces for a frozen sound wave, on ten dopants, that put the bonds' part of the scattering off by about 10% in the middle of the acoustic band, and by a typical factor of 1.5 (2.7 at worst) at the lowest frequencies tested, either way. Against published calculations of 12 defects, r²SCAN's added resistivity is within 40% for nine. For three shallow dopants it's about two to four times smaller than theirs, which we haven't explained."}, "results": {"r²SCAN": {"mean_conductivity_at_300_K_without_free_carriers_W_per_m_K": {"pure": 477, "1e17 per cm³": 472, "1e18 per cm³": 439, "1e19 per cm³": 310, "1e20 per cm³": 135, "1e21 per cm³": 38.2}, "defects_per_cm3_that_lower_it_by": {"a tenth": 1.3e+18, "half": 2.4e+19}, "with_1e20_defects_per_cm3": {"fall_at_300_K_percent": 72, "added_thermal_resistivity_at_300_K_m_K_per_kW": 5.3, "conductivity_at_300_K_with_part_of_the_scattering_W_per_m_K": {"the change of mass alone": 192, "the change of the bonds alone": 173}, "other_conductivities_W_per_m_K": {"at 200 K": {"pure": 921, "with_defects": 183}, "at 400 K": {"pure": 317, "with_defects": 111}, "at 600 K": {"pure": 190, "with_defects": 83.8}, "with boundaries that limit free paths to 20 nm, at 300 K": {"pure": 37.9, "with_defects": 23.4}, "with boundaries that limit free paths to 100 nm, at 300 K": {"pure": 115, "with_defects": 41.7}, "with boundaries that limit free paths to 1000 nm, at 300 K": {"pure": 282, "with_defects": 63.6}}, "below_which_half_of_the_heat_is_carried_by_relaxation_times_at_300_K": {"frequency_THz": {"pure": 5.7}, "free_path_nm": {"pure": 470}}, "mean_scattering_rates_of_phonons_at_300_K_per_ns": {"2 THz": {"by_the_defects": 1.3, "by_their_mass_alone": 0.63, "by_their_bonds_alone": 0.58, "in_the_pure_crystal": 1.9}, "3 THz": {"by_the_defects": 9.8, "by_their_mass_alone": 4.5, "by_their_bonds_alone": 3.5, "in_the_pure_crystal": 9.2}, "4 THz": {"by_the_defects": 69, "by_their_mass_alone": 26, "by_their_bonds_alone": 16, "in_the_pure_crystal": 8.1}, "6 THz": {"by_the_defects": 440, "by_their_mass_alone": 340, "by_their_bonds_alone": 290, "in_the_pure_crystal": 25}, "8 THz": {"by_the_defects": 240, "by_their_mass_alone": 100, "by_their_bonds_alone": 220, "in_the_pure_crystal": 28}, "12 THz": {"by_the_defects": 200, "by_their_mass_alone": 67, "by_their_bonds_alone": 200, "in_the_pure_crystal": 100}}}, "lowest_resonance": {"frequency_THz": 5.0}, "the_guest's_neighbours": [{"to": "3 C", "distance_Å": 2.2, "stretching_constant_eV_per_Å2": 10.1}, {"to": "3 Si", "distance_Å": 2.36, "stretching_constant_eV_per_Å2": 17.6}, {"to": "1 Si", "distance_Å": 3.0, "stretching_constant_eV_per_Å2": 1.9}], "C's_neighbours_in_the_pure_crystal": [{"to": "4 Si", "distance_Å": 1.89, "stretching_constant_eV_per_Å2": 10.0}], "principal_stiffnesses_against_moving_that_atom_alone_eV_per_Å2": {"Zr": [25.3, 37.3, 37.3], "C in the pure crystal": [25.4, 25.4, 25.4]}}, "HSE06": {"mean_conductivity_at_300_K_without_free_carriers_W_per_m_K": {"pure": 517, "1e17 per cm³": 511, "1e18 per cm³": 472, "1e19 per cm³": 327, "1e20 per cm³": 139, "1e21 per cm³": 39.3}, "defects_per_cm3_that_lower_it_by": {"a tenth": 1.2e+18, "half": 2.2e+19}, "with_1e20_defects_per_cm3": {"fall_at_300_K_percent": 73, "added_thermal_resistivity_at_300_K_m_K_per_kW": 5.3, "conductivity_at_300_K_with_part_of_the_scattering_W_per_m_K": {"the change of mass alone": 200, "the change of the bonds alone": 178}, "other_conductivities_W_per_m_K": {"at 200 K": {"pure": 986, "with_defects": 187}, "at 400 K": {"pure": 344, "with_defects": 114}, "at 600 K": {"pure": 207, "with_defects": 87.0}, "with boundaries that limit free paths to 20 nm, at 300 K": {"pure": 39.1, "with_defects": 24.0}, "with boundaries that limit free paths to 100 nm, at 300 K": {"pure": 121, "with_defects": 42.8}, "with boundaries that limit free paths to 1000 nm, at 300 K": {"pure": 305, "with_defects": 65.5}}, "below_which_half_of_the_heat_is_carried_by_relaxation_times_at_300_K": {"frequency_THz": {"pure": 5.8}, "free_path_nm": {"pure": 510}}, "mean_scattering_rates_of_phonons_at_300_K_per_ns": {"2 THz": {"by_the_defects": 1.3, "by_their_mass_alone": 0.64, "by_their_bonds_alone": 0.56, "in_the_pure_crystal": 1.9}, "3 THz": {"by_the_defects": 9.7, "by_their_mass_alone": 4.5, "by_their_bonds_alone": 3.4, "in_the_pure_crystal": 8.5}, "4 THz": {"by_the_defects": 66, "by_their_mass_alone": 26, "by_their_bonds_alone": 16, "in_the_pure_crystal": 7.4}, "6 THz": {"by_the_defects": 440, "by_their_mass_alone": 330, "by_their_bonds_alone": 290, "in_the_pure_crystal": 22}, "8 THz": {"by_the_defects": 240, "by_their_mass_alone": 99, "by_their_bonds_alone": 220, "in_the_pure_crystal": 28}, "12 THz": {"by_the_defects": 210, "by_their_mass_alone": 65, "by_their_bonds_alone": 200, "in_the_pure_crystal": 91}}}, "lowest_resonance": {"frequency_THz": 5.0}, "the_guest's_neighbours": [{"to": "3 C", "distance_Å": 2.19, "stretching_constant_eV_per_Å2": 10.5}, {"to": "3 Si", "distance_Å": 2.34, "stretching_constant_eV_per_Å2": 18.8}, {"to": "1 Si", "distance_Å": 2.98, "stretching_constant_eV_per_Å2": 2.2}], "C's_neighbours_in_the_pure_crystal": [{"to": "4 Si", "distance_Å": 1.88, "stretching_constant_eV_per_Å2": 10.5}], "principal_stiffnesses_against_moving_that_atom_alone_eV_per_Å2": {"Zr": [26.4, 38.1, 38.1], "C in the pure crystal": [26.1, 26.1, 26.1]}}, "PBEsol": {"mean_conductivity_at_300_K_without_free_carriers_W_per_m_K": {"pure": 463, "1e17 per cm³": 457, "1e18 per cm³": 421, "1e19 per cm³": 292, "1e20 per cm³": 125, "1e21 per cm³": 35.6}, "defects_per_cm3_that_lower_it_by": {"a tenth": 1.1e+18, "half": 2.2e+19}, "with_1e20_defects_per_cm3": {"fall_at_300_K_percent": 73, "added_thermal_resistivity_at_300_K_m_K_per_kW": 5.9, "conductivity_at_300_K_with_part_of_the_scattering_W_per_m_K": {"the change of mass alone": 182, "the change of the bonds alone": 155}, "other_conductivities_W_per_m_K": {"at 200 K": {"pure": 892, "with_defects": 169}, "at 400 K": {"pure": 306, "with_defects": 102}, "at 600 K": {"pure": 182, "with_defects": 76.8}, "with boundaries that limit free paths to 20 nm, at 300 K": {"pure": 37.5, "with_defects": 23.1}, "with boundaries that limit free paths to 100 nm, at 300 K": {"pure": 113, "with_defects": 40.8}, "with boundaries that limit free paths to 1000 nm, at 300 K": {"pure": 279, "with_defects": 61.4}}, "below_which_half_of_the_heat_is_carried_by_relaxation_times_at_300_K": {"frequency_THz": {"pure": 5.5}, "free_path_nm": {"pure": 510}}, "mean_scattering_rates_of_phonons_at_300_K_per_ns": {"2 THz": {"by_the_defects": 1.6, "by_their_mass_alone": 0.75, "by_their_bonds_alone": 0.72, "in_the_pure_crystal": 2.6}, "3 THz": {"by_the_defects": 13, "by_their_mass_alone": 5.6, "by_their_bonds_alone": 4.7, "in_the_pure_crystal": 8.7}, "4 THz": {"by_the_defects": 120, "by_their_mass_alone": 35, "by_their_bonds_alone": 28, "in_the_pure_crystal": 7.2}, "6 THz": {"by_the_defects": 320, "by_their_mass_alone": 290, "by_their_bonds_alone": 200, "in_the_pure_crystal": 25}, "8 THz": {"by_the_defects": 220, "by_their_mass_alone": 84, "by_their_bonds_alone": 210, "in_the_pure_crystal": 32}, "12 THz": {"by_the_defects": 220, "by_their_mass_alone": 77, "by_their_bonds_alone": 210, "in_the_pure_crystal": 100}}}, "lowest_resonance": {"frequency_THz": 4.6}, "the_guest's_neighbours": [{"to": "3 C", "distance_Å": 2.19, "stretching_constant_eV_per_Å2": 10.0}, {"to": "3 Si", "distance_Å": 2.36, "stretching_constant_eV_per_Å2": 17.3}, {"to": "1 Si", "distance_Å": 2.98, "stretching_constant_eV_per_Å2": 1.9}], "C's_neighbours_in_the_pure_crystal": [{"to": "4 Si", "distance_Å": 1.89, "stretching_constant_eV_per_Å2": 10.1}], "principal_stiffnesses_against_moving_that_atom_alone_eV_per_Å2": {"Zr": [24.0, 35.3, 35.3], "C in the pure crystal": [24.3, 24.3, 24.3]}}}, "agreement": "At 300 K, 1e20 of these defects per cm³ lower the mean conductivity by 72% in r²SCAN, 73% in HSE06 and 73% in PBEsol. So the methods agree closely on the added resistivity, whose largest value is 1.12 times the smallest. Beside that of the C that it replaces, the guest's mean stiffness is 31% higher in r²SCAN, 31% higher in HSE06 and 30% higher in PBEsol. In every method the changes of mass and of the bonds scatter about equally. The lowest resonance is at 5.0 THz in r²SCAN, 5.0 THz in HSE06 and 4.6 THz in PBEsol.", "structure": {"host": {"cell_in_Å": {"r²SCAN": {"a": 4.354}, "HSE06": {"a": 4.344}, "PBEsol": {"a": 4.358}}, "sites_in_r²SCAN": [["Si", "4a", 0.0, 0.0, 0.0], ["C", "4c", 0.25, 0.25, 0.25]], "starting_structure": "a measured one from the Crystallography Open Database"}, "the_guest's_place_in_r²SCAN_as_fractions_of_the_cell": [0.42, 0.42, 0.42], "nearby_atoms_in_r²SCAN_in_Å_from_the_guest_with_x_along_a_and_y_in_the_plane_of_a_and_b": [["Zr", 0.0, 0.0, 0.0], ["C", 1.46, 1.46, -0.78], ["C", 1.46, -0.78, 1.46], ["C", -0.78, 1.46, 1.46], ["Si", 0.43, 0.43, -2.28], ["Si", 0.43, -2.28, 0.43], ["Si", -2.28, 0.43, 0.43], ["Si", 2.64, 0.34, 0.34], ["Si", 0.34, 0.34, 2.64], ["Si", 0.34, 2.64, 0.34], ["Si", -1.73, -1.73, -1.73]]}, "notes": {"on all the methods": ["These values are for this defect alone, spread at random, with no clusters or precipitates. The higher concentrations may be far more than the crystal can dissolve.", "A charged defect comes with free carriers or with other defects that balance its charge, and their own scattering is left out, as is any heat that carriers conduct. For a shallow dopant, the free carriers can scatter more than the dopant does.", "The charge's pull on the ions is included only within the supercell. In 16 tests in r²SCAN, carrying it on to 11 Å by Coulomb's law typically raised the added resistivity by about 10% (from −4 to +21%), so it's probably a little low here, unless other charges screen that pull. The rates at the lowest frequencies typically rose by half, and at most nearly threefold, while some others fell. In 56 more tests it moved the lowest resonance by over 10% in about a tenth, and at most by a factor of two.", "In r²SCAN the guest has moved 1.3 Å off the site of the C that it replaces, so it isn't a plain substitution, and is more like an interstitial beside a vacancy.", "Spin–orbit coupling is left out.", "In r²SCAN, the added resistivity at 1e20 per cm³ changes by 7.7% without the finest mesh of wavevectors, by relaxation times, and by 1.9% if the second neighbours' own force constants come from the strain alone.", "In the small supercell, one k-point leaves a force of up to 0.12 eV/Å in r²SCAN on the structure that was relaxed with several. So the defect feels its periodic images strongly there, and the other methods' differences from r²SCAN are less sure.", "The pure crystal's own force constants and scattering rates were calculated once beforehand, in 93 core-hours, which the runs below leave out.", "VASP prints its BRMIX warning once in a charged cell's first, rough run, since that starts from neutral atoms' density. That one is harmless."]}, "run_times": ["r²SCAN relaxation in VASP, 2 runs (64 to 216 atoms): 348 to 810 s each on 32 vCPUs (AMD EPYC, Intel Xeon).", "r²SCAN relaxation in VASP (64 atoms): 35 s on 16 vCPUs (AMD EPYC).", "r²SCAN force constants in VASP (64 atoms): 609 s on 16 vCPUs (AMD EPYC).", "the change in the force constants, and the supercell's stability, 4 runs: 1 to 2 s each on 4 vCPUs (AMD EPYC, Intel Xeon).", "r²SCAN force constants in VASP, 5 runs (216 atoms): 786 to 1,565 s each on 32 vCPUs (AMD EPYC, Intel Xeon).", "the T-matrix, and the Boltzmann equation in phono3py, 3 runs: 302 to 400 s each on 16 vCPUs (AMD EPYC, Intel Xeon).", "the scattering's phase shifts, for any resonances, 3 runs: 75 to 87 s each on 16 vCPUs (AMD EPYC, Intel Xeon).", "HSE06 relaxation in VASP (64 atoms): 179 s on 16 vCPUs (AMD EPYC).", "HSE06 force constants in VASP (64 atoms): 2,415 s on 16 vCPUs (AMD EPYC).", "PBEsol relaxation in VASP (64 atoms): 69 s on 16 vCPUs (AMD EPYC).", "PBEsol force constants in VASP (64 atoms): 295 s on 16 vCPUs (Intel Xeon)."]}